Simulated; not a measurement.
{"formula": "Ba2CaCuNi2F14", "space_group": "Cc", "property": "relaxed structure and formation energy", "method": {"name": "r²SCAN+U (U = 2.4 eV on Ni)", "program": "dft", "known_error": "On oxides and halides with a U in our tests, it missed measured formation enthalpies by 0.03 eV per atom and volumes by 1% on average. Its competing phases and elements may have used any of our builds. Put on one zero, their energies agreed within 0.13 meV per atom in nine of ten, but about one magnetic run in fifty ended in another state."}, "notes": ["The hull is built from a list of measured and predicted phases of these elements, in the same method. Most of those were relaxed by a learned potential and then loosely by DFT, which in a few left the potential's cell as it was.", "The energies of the metals with a U, and of O₂, F₂ and Cl₂, each have a shift that is fitted to measured formation enthalpies.", "In our tests on fluorides of Cr and Co, the method favoured the metal's higher valence by about 0.2 eV per metal atom, which bears on the energy above the hull.", "A label such as Ba1 counts that element's sites, in the structure's order.", "r²SCAN+U can choose the wrong magnetic order, or give one to a crystal that really has none."], "caution": "Some of these results are doubtful; see the notes after them.", "values": {"formation_energy_eV_per_atom": -3.01, "energy_above_hull_meV_per_atom": 5, "band_gap_eV": 0.38, "gap_is_direct": false, "least_direct_gap_eV": 0.44, "density_g_per_cm3": 4.83, "volume_Å3_per_atom": 13.08, "magnetic_order": "ferrimagnetic", "kind_of_order_is_decided_in_this_method": false, "net_moment_μB_per_formula_unit": 1.0, "dimensions_of_bonding": 3, "is_polar": true, "nearest_neighbours_Å": {"Ni–F": 1.77, "Cu–F": 1.87, "Ca–F": 2.26, "Ba–F": 2.59}, "neighbours": {"Ba1 and Ba2": "12 F at 2.59 to 3.17 Å [distorted BaF₁₂ anticuboctahedron; 1 more F at 3.58 to 3.65 Å]", "Ca": "8 F at 2.26 to 2.51 Å", "Cu": "6 F at 1.87 to 1.99 Å [CuF₆ octahedron, angles 85 to 94°]", "Ni1": "6 F at 1.91 to 2.01 Å [NiF₆ octahedron, angles 84 to 96°]", "Ni2": "6 F at 1.77 to 1.96 Å [NiF₆ octahedron, uneven bonds, angles 86 to 94°]", "F1 and F2": "1 Ni at 1.79 to 1.92 Å and 3 Ba at 2.82 to 3.06 Å", "F3 and F14": "1 Ni at 1.96 to 2.01 Å, 1 Ca at 2.41 to 2.51 Å and 2 Ba at 2.69 to 2.75 Å", "F4 and F13": "1 Ni at 1.85 to 1.95 Å, 1 Ca at 2.32 to 2.43 Å and 2 Ba at 2.82 to 3.17 Å", "F5 and F12": "1 Cu at 1.93 to 1.99 Å, 1 Ni at 1.89 to 2.00 Å (Cu–F–Ni 134 to 135°) and 2 Ba at 3.01 to 3.06 Å", "F6 and F11": "1 Cu at 1.88 to 1.91 Å, 1 Ni at 1.96 to 2.00 Å (Cu–F–Ni 133 to 136°) and 1 Ba at 2.78 to 2.87 Å", "F7 and F10": "1 Cu at 1.87 to 1.88 Å, 1 Ca at 2.26 to 2.28 Å and 1 Ba at 2.85 to 2.87 Å", "F8 and F9": "1 Ni at 1.77 to 1.91 Å, 1 Ca at 2.30 to 2.44 Å and 1 Ba at 2.59 to 2.66 Å"}, "shortest_distances_of_other_pairs_Å": {"Ca–Ni": 3.25, "Ba–Ni": 3.55, "Cu–Ni": 3.56, "Ca–Cu": 3.65, "Ba–Cu": 3.97}, "lowest_mixture_of_other_formulas": [{"formula": "BaCuNiF7", "space_group": "C2", "share_of_atoms": 0.5, "formation_energy_eV_per_atom": -2.683, "structure_is_by_analogy": true}, {"formula": "BaNiF5", "space_group": "P2_12_12_1", "share_of_atoms": 0.35, "formation_energy_eV_per_atom": -2.958, "structure_is_by_analogy": true}, {"formula": "CaF2", "space_group": "Fm-3m", "share_of_atoms": 0.15, "formation_energy_eV_per_atom": -4.259, "structure_is_from": "the Materials Project"}], "energy_above_that_mixture_meV_per_atom": 5}, "structure": {"cell": {"a": 13.505, "b": 5.281, "c": 14.684, "beta": 92.4}, "sites": [["Ba", "4a", 0, 0.0245, 0], ["Ba", "4a", 0.1043, 0.4609, 0.7578], ["Ca", "4a", 0.2969, 0.0679, 0.1236], ["Cu", "4a", 0.2995, 0.008, 0.3768], ["Ni", "4a", 0.1849, 0.499, 0.5006], ["Ni", "4a", 0.4153, 0.4945, 0.7554], ["F", "4a", 0.0406, 0.0432, 0.2977], ["F", "4a", 0.0527, 0.4703, 0.4479], ["F", "4a", 0.14, 0.2843, 0.1036], ["F", "4a", 0.1695, 0.2087, 0.5808], ["F", "4a", 0.1933, 0.1892, 0.9241], ["F", "4a", 0.2227, 0.3013, 0.3912], ["F", "4a", 0.2389, 0.0451, 0.7611], ["F", "4a", 0.2913, 0.4496, 0.2169], ["F", "4a", 0.3189, 0.4293, 0.0397], ["F", "4a", 0.3601, 0.0665, 0.492], ["F", "4a", 0.3777, 0.2891, 0.86], ["F", "4a", 0.4103, 0.2137, 0.3299], ["F", "4a", 0.4272, 0.2155, 0.6801], ["F", "4a", 0.4602, 0.2804, 0.1595]], "relaxed_in": "r²SCAN+U (U = 2.4 eV on Ni)", "before_relaxation": {"source": "a calculated one from the Alexandria database", "space_group": "P1", "cell": {"a": 5.395, "b": 7.384, "c": 14.92, "alpha": 91.56, "beta": 90.54, "gamma": 111.19}, "sites": [["Ba", "1a", 0, 0, 0], ["Ba", "1a", 0.1028, 0.0206, 0.486], ["Ba", "1a", 0.6352, 0.2121, 0.2551], ["Ba", "1a", 0.7461, 0.2319, 0.7391], ["Ca", "1a", 0.2913, 0.6213, 0.1239], ["Ca", "1a", 0.4528, 0.6143, 0.6162], ["Cu", "1a", 0.3703, 0.6161, 0.37], ["Cu", "1a", 0.3714, 0.6123, 0.8702], ["Ni", "1a", 0.0171, 0.8604, 0.7448], ["Ni", "1a", 0.7225, 0.3702, 0.9949], ["Ni", "1a", 0.7741, 0.3969, 0.4944], ["Ni", "1a", 0.9668, 0.8356, 0.2457], ["F", "1a", 0.0411, 0.3646, 0.5797], ["F", "1a", 0.0723, 0.102, 0.2953], ["F", "1a", 0.1907, 0.7795, 0.854], ["F", "1a", 0.2109, 0.1121, 0.7743], ["F", "1a", 0.2378, 0.9292, 0.147], ["F", "1a", 0.2662, 0.5051, 0.7574], ["F", "1a", 0.281, 0.8576, 0.6682], ["F", "1a", 0.2883, 0.8328, 0.3229], ["F", "1a", 0.3675, 0.7347, 0.4857], ["F", "1a", 0.3729, 0.4978, 0.2543], ["F", "1a", 0.4475, 0.3713, 0.0715], ["F", "1a", 0.4526, 0.3991, 0.417], ["F", "1a", 0.4826, 0.7208, 0.9823], ["F", "1a", 0.5054, 0.3056, 0.5938], ["F", "1a", 0.5256, 0.1112, 0.9621], ["F", "1a", 0.5576, 0.4463, 0.8859], ["F", "1a", 0.6673, 0.1303, 0.4455], ["F", "1a", 0.7014, 0.8684, 0.1599], ["F", "1a", 0.7412, 0.769, 0.3565], ["F", "1a", 0.7674, 0.8826, 0.8246], ["F", "1a", 0.8061, 0.6096, 0.718], ["F", "1a", 0.8227, 0.9423, 0.6475], ["F", "1a", 0.8287, 0.6593, 0.5334], ["F", "1a", 0.9042, 0.2873, 0.0906], ["F", "1a", 0.9118, 0.5728, 0.2054], ["F", "1a", 0.9472, 0.6255, 0.0203], ["F", "1a", 0.9804, 0.3404, 0.913], ["F", "1a", 0.9992, 0.4629, 0.3835]]}}, "notes_on_the_results": {"notes": ["DFT reaches this structure both by itself and after a learned potential has taken the relaxation's first steps. No distortion of lower symmetry was looked for, except any that an order of spins or orbitals brings, so the crystal may be unstable against one.", "The crystal's relaxation began in space group P1 with 40 atoms in the primitive cell, and ended within 0.03 Å of the higher symmetry of space group Cc.", "Through its 12 F, each Ba shares faces with 1 Ba and 2 Ni, edges with 3 Ba, 3 Ca, 1 Cu and 2 Ni, and corners with 2 Ba, 2 Cu and 1 Ni. Through its 8 F, Ca shares edges with 6 Ba and 2 Ni, and corners with 2 Cu and 2 Ni. Through its 6 F, Cu shares edges with 2 Ba, and corners with 4 Ba, 2 Ca and 4 Ni. Through its 6 F, each Ni shares faces with 2 Ba, edges with 2 Ba and 1 Ca, and corners with 1 Ba, 1 Ca and 2 Cu.", "The formation energy is relative to bcc Ba, fcc Ca, fcc Cu, Ni's fitted energy and F₂'s fitted energy.", "No other structure of this formula was found to lie lower.", "The magnetic order is undecided, since the lowest states are too close to rank with confidence.", "Occupations of the d shells' natural orbitals, out of 1 for each spin, with U = 2.4 eV on Ni: Ni1, majority 1.00 × 3, 0.97, 0.92 and minority 1.00 × 3, 0.14, 0.11; Ni2, majority 1.00 × 3, 0.99, 0.48 and minority 1.00 × 3, 0.31, 0.20.", "The electrons with a U may settle in several states, and this is the lowest that a search found in this cell.", "The band gap is indirect, from Γ to the zone-boundary point k = (0.5, 0.5, 0). Both edges of the gap belong to the majority spin. The least direct gap within one spin lies at a point near k = (0.53, 0.3, −0.06). Here k is in the reciprocal axes of the conventional cell.", "The crystal has moments on Cu, which has no U, and in our tests on such compounds the gap in r²SCAN+U was typically a third of HSE06's."]}, "run_times": {"relaxation_and_ground_state": ["The learned potential PET-OMat, first guess at the structure, which DFT may not use (40 atoms): 13 s on 4 vCPUs (AMD EPYC).", "r²SCAN+U single point, 86 runs: from 17 s (40 atoms, 12 k-points, spin-polarised, light settings) to 4.3 min (40 atoms, 96 k-points, spin-polarised) on 16 vCPUs, summing to 2.2 h.", "r²SCAN+U search for the lowest filling of the orbitals, 4 runs (40 atoms, 6 k-points, spin-polarised, light settings): 2.4 to 32 min each on 4 vCPUs, summing to 48 min.", "r²SCAN+U search for the lowest filling of the orbitals, 2 runs (40 atoms, 6 k-points, spin-polarised, light settings): 5.4 to 19 min each on 16 vCPUs (AMD EPYC).", "r²SCAN+U relaxation, 18 runs (spin-polarised): from 2.2 min (40 atoms, 80 k-points, 2 steps) to 25 min (40 atoms, 80 k-points, 14 steps) on 16 vCPUs, summing to 2.6 h.", "r²SCAN+U single point, 4 runs (40 atoms, 40 k-points, spin-polarised, light settings): 2.0 to 4.2 min each on 16 vCPUs, summing to 12 min.", "r²SCAN+U single point with band energies, 2 runs (40 atoms, 80 k-points, spin-polarised): 4.2 min (bands at 82 k-points) and 7.1 min (bands at 155 k-points) on 16 vCPUs.", "Together these used 94 vCPU-hours."]}}